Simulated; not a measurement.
{"formula": "Li2CoFeO4", "space_group": "Imma", "property": "magnetic ground state among collinear orders", "method": {"name": "r²SCAN+U (U = 2.3 eV on Co and 2.5 eV on Fe)", "program": "dft", "known_error": "On oxides and halides with a U in our tests, it told rightly whether a magnet has a net moment or is an antiferromagnet in 158 of 184, missed measured ordered moments by 0.3 μB on average, and gave an order to 10 of 11 that really have none. Its competing phases and elements may have used any of our builds. Put on one zero, their energies agreed within 0.13 meV per atom in nine of ten, but about one magnetic run in fifty ended in another state."}, "notes": ["The moments are spins alone, and a site's is that within a sphere whose radius is about 0.4 of its atom's shortest bond.", "A label such as O1 counts that element's sites, in the structure's order.", "In our tests on oxides, the gap in r²SCAN with a U missed measured ones by 0.5 eV on average, and was about as often too wide as too narrow."], "caution": "Some of these results are doubtful; see the notes after them.", "values": {"magnetic_order": "antiferromagnetic", "kind_of_order_is_decided_in_this_method": true, "net_moment_μB_per_formula_unit": 0.0, "site_moments_μB": {"Fe": [3.98, -3.98], "O1": [0.11, -0.11], "O2": [0.22, -0.22]}, "list_of_orders": [{"order": "the ground state's order (spins opposed in none of the Fe–Fe pairs at 2.91 Å, all at 4.98 Å, none at 5.74 Å and all at 5.77 Å)", "energy_meV_per_magnetic_atom": -4.5}, {"order": "spins opposed in none of the Fe–Fe pairs at 2.91 Å, half at 4.98 Å, all at 5.74 Å and half at 5.77 Å", "energy_meV_per_magnetic_atom": -4.2}, {"order": "parallel spins", "energy_meV_per_magnetic_atom": 0}, {"order": "spins opposed in half of the Fe–Fe pairs at 2.91 Å, half at 4.98 Å, all at 5.74 Å and half at 5.77 Å", "energy_meV_per_magnetic_atom": 1.7}, {"order": "spins opposed in all of the Fe–Fe pairs at 2.91 Å, none at 4.98 Å, none at 5.74 Å and all at 5.77 Å", "energy_meV_per_magnetic_atom": 10.0}]}, "structure": {"cell": {"a": 5.743, "b": 5.828, "c": 8.153}, "sites": [["Li", "4a", 0, 0, 0], ["Li", "4c", 0.25, 0.25, 0.25], ["Co", "4d", 0.25, 0.25, 0.75], ["Fe", "4b", 0, 0, 0.5], ["O", "8h", 0, 0.0242, 0.7467], ["O", "8i", 0.2421, 0.25, 0.511]], "relaxed_in": "r²SCAN+U (U = 2.3 eV on Co and 2.5 eV on Fe)", "starting_structure": "a calculated one from the Alexandria database"}, "ground_state": {"method": "r²SCAN+U", "program": "dft", "energy_above_hull_meV_per_atom": 37}, "notes_on_the_results": {"notes": ["By their coarse meshes of k-points, the list's energies can be several meV off.", "Spins are parallel out to 2.91 Å, and opposed in all of the Fe–Fe pairs at 4.99 Å and in none at 5.74 Å. The spins form alternating (001) layers, 4.1 Å apart.", "This is the lowest state found from 14 collinear starts. The list's distances and energies, per Fe, are from rougher runs with fewer k-points, on the structure relaxed from parallel spins. With the two compared states relaxed and with the full k-points, this state lies 4.7 meV per Fe below parallel spins. The list leaves out further states.", "In r²SCAN+U, the closest state found with a higher spin on all of its Co lies 439 meV per such Co above the ground state. The balance between spin states depends strongly on the U, so the real crystal may be in another.", "Its low-spin Co has almost no moment, but its two spins fill different mixtures of the d orbitals. This method can give that near a spin crossover, and it may not be real.", "Its competing phases had fewer starts in their searches, so one with Co may have a lower state too, which would raise the energy above the hull.", "The electrons with a U may settle in several states."]}}